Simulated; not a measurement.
{"formula": "KTl2UCl6", "space_group": "C2/m", "property": "refractive index and optical absorption", "method": {"name": "r²SCAN+U by independent particles, moved to HSE06's gap, without excitons, local fields, phonons or spin–orbit coupling", "program": "dft", "known_error": "We have no test on magnets, and in our tests on 54 other crystals with direct gaps over 1.2 eV, it missed the refractive index measured below the gap by 3% on average."}, "notes": ["In a magnet one shift for all transitions is crude, and those within an ion's own shell, which colour many such crystals, are missing. With Tl and uranium, spin–orbit coupling could lower the edge by anything from almost nothing to about 1.2 eV, and no value from this spectrum is corrected for that. If p, d or f levels of Tl and uranium form a band edge, spin–orbit coupling mixes them, which can brighten a weak or forbidden transition, though not one that parity forbids, and can shrink the spread between polarisations. r²SCAN+U misplaces the f levels of uranium, so the transitions from or to them are unreliable.", "Spin–orbit coupling, which is left out, splits a partly filled f shell, and may change the gap and this spectrum markedly.", "The onsets share the error of HSE06's gap. We have no test on such magnets, and in our tests on four magnetic dioxides of actinides HSE06 missed the measured gap by 0.3 eV on average.", "Coordinates of k are in the reciprocal axes of the conventional cell.", "The remaining notes are on the crystal's structure and ground state.", "The ground state's moments on uranium are the spins alone, without the orbital moments that spin–orbit coupling brings. The real moments on uranium, and their order, may be quite different, or they may vanish.", "In our tests on UO₂, CeO₂ and CeF₃, the gap in r²SCAN+U was about 1 to 3 eV too narrow (against the measured gaps in Chen and Kaltsoyannis, J. Phys. Chem. C 126, 11426, 2022; Lukens et al., Chemical Science, 2023; and Itoh et al., Journal of Luminescence, 2009).", "With spin–orbit coupling a gap in r²SCAN+U is usually too narrow, so it needn't be nearer the real one than the gap without.", "r²SCAN+U can choose the wrong magnetic order, or give one to a crystal that really has none."], "caution": "Some of these results are doubtful; see the notes after them.", "values": {"refractive_index_at_long_wavelengths": 1.79, "electronic_permittivity": 3.21, "refractive_index_at_589_nm": 1.85, "refractive_index_at_589_nm_by_polarisation": {"nearly perpendicular to the bc plane": 1.84, "along b": 1.85, "at 4° from c": 1.86}, "birefringence_at_long_wavelengths": 0.022, "birefringence_at_589_nm": 0.024, "abbe_number": null, "onset_of_direct_absorption_at_1_per_μm_eV": 2.85, "onset_above_band_gap_eV": 0.82, "onset_of_direct_absorption_at_10_per_μm_eV": 5.74, "direct_absorption_at_589_nm_per_μm": 0.03, "efficiency_of_an_ideal_solar_cell_0.5_μm_thick_by_direct_absorption_percent": 7.0}, "structure": {"cell": {"a": 13.272, "b": 7.755, "c": 7.972, "beta": 123.62}, "sites": [["K", "2a", 0, 0, 0], ["Tl", "4i", 0.2471, 0, 0.7144], ["U", "2d", 0, 0.5, 0.5], ["Cl", "4i", 0.2722, 0, 0.1484], ["Cl", "8j", 0.0778, 0.2534, 0.3447]], "relaxed_in": "r²SCAN+U (U = 1 eV on uranium)", "starting_structure": "a calculated one from the Alexandria database"}, "ground_state": {"method": "r²SCAN+U", "program": "dft", "energy_above_hull_meV_per_atom": 42, "magnetic_order": "ferromagnetic", "kind_of_order_is_decided_in_this_method": false}, "notes_on_the_results": {"notes": ["Every transition is moved up by 0.57 eV, which makes the least direct gap 2.06 eV, as in HSE06. The band gap in HSE06 is 2.02 eV, and without phonons nothing is absorbed between the two.", "The transition across r²SCAN+U's least direct gap, at the zone-boundary point k = (1, 0, 0), is weak: its Kane energy 2|p|²/m is 0.02 eV, as a mean over polarisations. That is summed over the 3 transitions within about 0.03 eV of the lowest. No transition at that point up to 3.0 eV higher has a mean Kane energy of 1 eV.", "Direct absorption that is under 1 per μm, but can still matter in a thick piece, begins at the least direct gap of 2.06 eV.", "Some polarisation reaches 1 per μm at 2.68 eV, and at 2.89 eV all of them do, a spread of 0.22 eV. The first polarisation lies at 14° from a and the last at 18° from c, 52° apart.", "Up to 9 eV, the mean ε₂, smoothed by 0.1 eV, has peaks of 0.68 at 3.5 eV and 5.5 at 7.2 eV.", "Light of 589 nm lies above the direct gap, so the index there is the real part of a complex one, which we haven't tested and which can change fast with the wavelength. The mean index rises by 0.0601 from 656 to 486 nm, for an Abbe number of 14.2, which doesn't count, since the crystal absorbs at or near those wavelengths.", "Sunlight (AM1.5G) offers 14.1 mA/cm² above the band gap of 2.02 eV, of which a film 500 nm thick on a mirror, with no reflection at its front, absorbs 4.5. With only the radiative loss of a perfect absorber with that gap, a film's efficiency would be 7.0%.", "The remaining notes are on the crystal's structure and ground state.", "The magnetic order is undecided, since the lowest states are too close to rank with confidence. The spins lie 7.7 Å or more apart and hardly couple, so they would be paramagnetic at all but the lowest temperatures."]}, "run_times": {"this_property": ["HSE06 single point with band energies, 2 runs (10 atoms, 3×3×3 k-mesh, bands at 6 k-points, spin-polarised): 2.6 to 3.0 min each on 16 vCPUs.", "PBEsol+U single point, 2 runs (10 atoms, 8 k-points, spin-polarised): 6 to 73 s each on 4 vCPUs.", "PBEsol+U search for the lowest filling of the orbitals (10 atoms, 8 k-points, spin-polarised, light settings): 52 s on 4 vCPUs (Intel Xeon).", "r²SCAN+U single point with independent-particle optics, 2 runs (10 atoms, 128 k-points, spin-polarised): 23 s (1 k-point for the optics, 30 empty bands) and 3.5 min (71 empty bands, k·p interpolation between the k-points) on 16 vCPUs (AMD EPYC).", "Together these used 2.7 vCPU-hours."]}}